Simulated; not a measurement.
{"formula": "TlLu2CuS4", "space_group": "Cmcm", "property": "relaxed structure and formation energy", "method": {"name": "r²SCAN", "program": "our DFT code", "known_error": "On compounds other than oxides and halides in our tests, it missed measured formation enthalpies by 0.06 eV per atom and volumes by 1.6% on average. Its competing phases and elements may have used any of our builds. Put on one zero, their energies agreed within 0.13 meV per atom in nine of ten, but about one magnetic run in fifty ended in another state."}, "notes": ["A learned potential took the relaxation's first steps, and DFT finished it. No distortion of lower symmetry was looked for, except any that an order of spins or orbitals brings, so the crystal may be unstable against one.", "The values with spin–orbit coupling rest on a further run, with no atom moved. All the others leave it out. In our tests on six compounds, our DFT code and VASP differed by 0.01 eV per atom on average in the coupling's effect on the formation energy.", "The hull is built from a list of measured and predicted phases of these elements, in the same method. Most of those were relaxed by a learned potential and then loosely by DFT, which in a few left the potential's cell as it was.", "In our tests the cohesive energies of 22 transition metals missed by 0.4 eV per atom on average, and a compound carries its elements' errors in proportion.", "Without spin–orbit coupling, which lowers free atoms of Tl, Pb, Bi and Po, the cohesive energy is too high.", "A label such as S1 counts that element's sites, in the structure's order.", "Our list of phases has no other structure of this formula, so none was compared.", "r²SCAN puts Cu's and Ag's filled d levels too high, so such a compound's gap is typically 0.6 to 1.1 eV too narrow, and can close."], "values": {"formation_energy_eV_per_atom": -1.624, "energy_above_hull_meV_per_atom": 0, "cohesive_energy_eV_per_atom": 4.93, "band_gap_eV": 1.17, "gap_is_direct": false, "least_direct_gap_eV": 1.52, "density_g_per_cm3": 7.06, "volume_Å3_per_atom": 21.95, "magnetic_order": "none", "formation_energy_with_spin_orbit_eV_per_atom": -1.601, "band_gap_with_spin_orbit_eV": 1.15, "least_direct_gap_with_spin_orbit_eV": 1.51, "dimensions_of_bonding": 3, "is_polar": false, "nearest_neighbours_Å": {"Cu–S": 2.31, "Lu–S": 2.65, "Tl–S": 3.09}, "neighbours": {"Tl": "8 S (2 at 3.09, 4 at 3.25 and 2 at 3.69 Å) and 3 Cu (2 at 3.56 and 1 at 3.68 Å) [1 more S at 4.26 Å]", "Lu": "6 S at 2.65 to 2.77 Å and 2 Cu at 3.23 Å [LuS₆ octahedron, angles 82 to 96°]", "Cu": "4 S (2 at 2.31 and 2 at 2.32 Å) and 4 Lu at 3.23 Å [CuS₄ tetrahedron, angles 107 to 114°]", "S1": "4 Lu at 2.77 Å and 2 Tl at 3.69 Å", "S2": "2 Cu at 2.32 Å (114° apart), 2 Lu at 2.67 Å and 2 Tl at 3.09 Å", "S3": "1 Cu at 2.31 Å, 3 Lu (2 at 2.65 and 1 at 2.70 Å) and 2 Tl at 3.25 Å"}, "shortest_distances_of_other_pairs_Å": {"Tl–Tl": 3.88, "Lu–Lu": 3.88, "Cu–Cu": 3.88}, "lowest_mixture_of_other_formulas": [{"formula": "Tl2Lu4Cu4S9", "space_group": "C2/m", "share_of_atoms": 0.594, "formation_energy_eV_per_atom": -1.412, "structure_is_by_analogy": true}, {"formula": "TlLuS2", "space_group": "R-3m", "share_of_atoms": 0.25, "formation_energy_eV_per_atom": -1.683, "structure_is_from": "the Materials Project"}, {"formula": "Lu2S3", "space_group": "Fddd", "share_of_atoms": 0.156, "formation_energy_eV_per_atom": -2.325, "structure_is_by_analogy": true}], "energy_above_that_mixture_meV_per_atom": -2}, "structure": {"cell": {"a": 3.881, "b": 13.325, "c": 13.58}, "sites": [["Tl", "4c", 0, 0.1081, 0.25], ["Lu", "8f", 0, 0.3663, 0.0629], ["Cu", "4c", 0, 0.8321, 0.25], ["S", "4a", 0, 0, 0], ["S", "4c", 0, 0.4275, 0.25], ["S", "8f", 0, 0.2616, 0.6071]], "relaxed_in": "r²SCAN", "before_relaxation": {"source": "a guess, made by putting other elements into another crystal's structure, and relaxing or resizing it with learned potentials", "space_group": "Cmcm", "cell": {"a": 3.887, "b": 13.345, "c": 13.52}, "sites": [["Tl", "4c", 0, 0.1076, 0.25], ["Lu", "8f", 0, 0.3664, 0.0622], ["Cu", "4c", 0, 0.8334, 0.25], ["S", "4a", 0, 0, 0], ["S", "4c", 0, 0.4271, 0.25], ["S", "8f", 0, 0.2612, 0.6072]]}}, "notes_on_the_results": {"notes": ["Through its 8 S, Tl shares faces with 2 Tl, edges with 10 Lu and 3 Cu, and corners with 2 Tl, 4 Lu and 2 Cu. Through its 6 S, Lu shares edges with 5 Tl, 5 Lu and 2 Cu, and corners with 2 Tl, 3 Lu (Lu–S–Lu 144 to 180°) and 1 Cu. Through its 4 S, Cu shares edges with 3 Tl and 4 Lu, and corners with 2 Tl, 2 Lu and 2 Cu (Cu–S–Cu 114°).", "The formation energy is relative to hcp Tl, hcp Lu (ferromagnetic in r²SCAN, unlike the real metal; the moments lower that metal by about 25 meV per Lu atom), fcc Cu and orthorhombic S₈.", "The relaxed crystal is itself among the listed phases, one built by analogy with a form of TlY₂CuS₄.", "No moments survive from a start with parallel spins.", "The band gap is indirect, from Γ to the zone-boundary point k = (0, 1, 0). The least direct gap lies at the zone-boundary point k = (0, 1, 0). Here k is in the reciprocal axes of the conventional cell."]}, "run_times": {"relaxation_and_ground_state": ["The learned potential PET-MAD, first guess at the structure, which DFT may not use (16 atoms): 10 s on 4 vCPUs (AMD EPYC).", "Our DFT code, r²SCAN single point, 2 runs (16 atoms): 12 s (20 k-points) and 21 s (24 k-points, spin-polarised) on 4 vCPUs (Intel Xeon).", "Our DFT code, r²SCAN relaxation (16 atoms, 24 k-points, 7 steps): 36 s on 4 vCPUs (Intel Xeon).", "Our DFT code, r²SCAN relaxation (16 atoms, 180 k-points, 2 steps): 10 s on 16 vCPUs (Intel Xeon).", "Our DFT code, r²SCAN single point with band energies (16 atoms, 24 k-points, bands at 82 k-points): 14 s on 16 vCPUs (Intel Xeon).", "Our DFT code, r²SCAN single point with band energies (16 atoms, 24 k-points, bands at 21 k-points): 29 s on 4 vCPUs (Intel Xeon).", "Our DFT code, r²SCAN+SOC single point with band energies (16 atoms, 20 k-points, bands at 10 k-points): 20 s on 16 vCPUs (Intel Xeon).", "Together these used 19 vCPU-minutes."]}}